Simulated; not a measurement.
{"formula": "C20H15N3O", "space_group": "P-1", "property": "Bader charges", "method": {"name": "r²SCAN+rVV10, with Bader's analysis of the density", "program": "our DFT code", "known_error": "In our tests on over 100 crystals, our DFT code's and VASP's mean charges of an element differed by 0.01 e in the median, and by about 0.3 e at most, in perchlorates, where our DFT code's match a calculation with all the electrons."}, "notes": ["Sites are numbered by element in the order of the structure's list, and are given only where an element's atoms differ by 0.05 e or more.", "A Bader charge is not an oxidation state: in a salt it's usually smaller, and in an alloy it also counts how the atoms share the space.", "Our own script averages the atoms' charges, and gives any maximum of the density on a bond between two like atoms of a non-metal or metalloid to those atoms.", "The remaining notes are on the crystal's structure and ground state.", "In a crystal of molecules, the gap in r²SCAN+rVV10 was typically 35 to 45% narrower than by G₀W₀ in our tests."], "values": {"mean_charges_e": {"C": 0.14, "H": 0.09, "O": -1.24, "N": -1.0}, "charges_of_unlike_sites_e": {"C1": 1.38, "C2": 0.47, "C3": -0.03, "C4": -0.02, "C5": 1.13, "C6": -0.03, "C7": -0.03, "C8": -0.04, "C9": -0.01, "C10": -0.03, "C11": -0.02, "C12": -0.04, "C13": -0.05, "C14": 0.35, "C15": -0.03, "C16": -0.04, "C17": -0.04, "C18": -0.04, "C19": -0.03, "C20": -0.03, "H1": 0.06, "H2": 0.09, "H3": 0.1, "H4": 0.09, "H5": 0.49, "H6": 0.07, "H7": 0.08, "H8": 0.05, "H9": 0.06, "H10": 0.04, "H11": 0.03, "H12": 0.07, "H13": 0.06, "H14": 0.06, "H15": 0.05, "N1": -1.3, "N2": -0.9, "N3": -0.79}, "mean_basin_volumes_Å3": {"C": 10.7, "H": 6.2, "O": 17.6, "N": 12.6}}, "structure": {"cell": {"a": 8.844, "b": 9.656, "c": 10.077, "alpha": 86.02, "beta": 69.8, "gamma": 68.4}, "sites": [["C", "2i", 0.0162, 0.0839, 0.2854], ["C", "2i", 0.063, 0.7131, 0.8682], ["C", "2i", 0.0742, 0.8481, 0.8113], ["C", "2i", 0.1107, 0.5322, 0.3347], ["C", "2i", 0.109, 0.2977, 0.2557], ["C", "2i", 0.143, 0.6511, 0.9684], ["C", "2i", 0.1666, 0.9182, 0.8515], ["C", "2i", 0.1905, 0.6161, 0.3707], ["C", "2i", 0.1999, 0.3796, 0.2965], ["C", "2i", 0.2317, 0.7222, 0.0085], ["C", "2i", 0.2443, 0.8551, 0.9495], ["C", "2i", 0.3134, 0.2612, 0.7821], ["C", "2i", 0.3613, 0.5497, 0.3658], ["C", "2i", 0.3658, 0.9726, 0.3338], ["C", "2i", 0.3718, 0.3138, 0.2907], ["C", "2i", 0.3879, 0.2266, 0.6364], ["C", "2i", 0.4011, 0.178, 0.8691], ["C", "2i", 0.4411, 0.9396, 0.1876], ["C", "2i", 0.4521, 0.3991, 0.3238], ["C", "2i", 0.4521, 0.8873, 0.4221], ["H", "2i", 0.0216, 0.4163, 0.6632], ["H", "2i", 0.1219, 0.7346, 0.398], ["H", "2i", 0.1314, 0.5487, 0.014], ["H", "2i", 0.172, 0.0226, 0.8071], ["H", "2i", 0.134, 0.0737, 0.4905], ["H", "2i", 0.1901, 0.3523, 0.8265], ["H", "2i", 0.2927, 0.6749, 0.0864], ["H", "2i", 0.3158, 0.9085, 0.9811], ["H", "2i", 0.3223, 0.29, 0.5662], ["H", "2i", 0.3466, 0.2057, 0.9825], ["H", "2i", 0.3757, 1.0055, 0.1184], ["H", "2i", 0.4241, 0.6159, 0.392], ["H", "2i", 0.3946, 0.9128, 0.5358], ["H", "2i", 0.4446, 0.1969, 0.2578], ["H", "2i", 0.4138, 0.6529, 0.6828], ["O", "2i", 0.0148, 0.9685, 0.3442], ["N", "2i", 0.0241, 0.3595, 0.1712], ["N", "2i", 0.1145, 0.1596, 0.3086], ["N", "2i", 0.2114, 0.0954, 0.396]], "relaxed_in": "r²SCAN+rVV10", "starting_structure": "a measured one from the Crystallography Open Database"}, "ground_state": {"method": "r²SCAN+rVV10", "program": "our DFT code", "energy_above_hull_meV_per_atom": 212, "magnetic_order": "none"}, "notes_on_the_results": {"notes": ["The basins leave out 3% of the cell, where the density is under 0.001 electrons per bohr³.", "The remaining notes are on the crystal's structure and ground state.", "Its volume ends 7% smaller than in the measured structure from which it began. The calculation leaves out thermal and zero-point expansion."]}, "run_times": {"this_property": ["Our DFT code, r²SCAN+rVV10 single point with Bader charges (78 atoms, 60 k-points): 37 s on 16 vCPUs (AMD EPYC)."]}}